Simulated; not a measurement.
{"material": "amorphous Sb₂₈Si₂₇Se₃₅Te₁₀", "nominal_atomic_percent": {"Sb": 28.0, "Se": 35.0, "Si": 27.0, "Te": 10.0}, "how_its_cells_were_made": "A learned potential (a NEP) cooled 6 melts of about 100 atoms (starting temperature 1200 K) at 0.7 K/ps, under 0.3 GPa, and another, PET-MAD, annealed them. VASP, in r²SCAN+rVV10 without spin, then relaxed each glass's atoms and volume at 0 K. The melts were cooled under a load, which was chosen to bring six trial glasses near their measured densities. So fast a quench leaves more disorder than a real glass has, and the composition may really crystallise or unmix.", "cell": "Number 4 of 6. One cell's values scatter about the glass's.", "atoms_in_the_cell": {"Sb": 28, "Se": 35, "Si": 27, "Te": 10}, "structure": {"method": "A learned potential's quench, last relaxed in r²SCAN+rVV10 by our DFT code.", "cubic_cell_side_angstrom": 14.573, "positions_angstrom": {"Sb": [[8.69, 13.94, 13.96], [7.59, 10.35, 1.69], [5.88, 8.89, 14.51], [0.48, 13.4, 12.87], [4.56, 7.56, 2.3], [5.67, 9.71, 3.83], [1.46, 13.19, 1.04], [8.95, 7.4, 10.72], [12.14, 13.63, 1.11], [9.96, 11.36, 13.87], [6.77, 13.08, 1.37], [14.02, 10.75, 13.26], [8.54, 5.3, 8.67], [7.03, 13.11, 11.69], [2.93, 8.27, 9.34], [3.62, 10.65, 14.51], [10.87, 7.79, 14.42], [10.01, 5.51, 1.41], [1.5, 10.3, 4.0], [5.12, 2.9, 10.21], [2.78, 12.87, 11.23], [6.0, 6.53, 7.95], [7.17, 5.94, 12.48], [4.79, 13.07, 13.55], [11.53, 6.66, 11.82], [14.28, 0.49, 2.43], [7.83, 10.45, 12.21], [7.05, 7.75, 5.5]], "Se": [[9.77, 0.96, 6.18], [3.37, 12.2, 3.64], [7.69, 2.89, 0.43], [9.86, 13.63, 9.91], [14.24, 2.15, 6.68], [12.02, 1.02, 12.24], [0.19, 6.04, 8.81], [4.63, 1.55, 1.52], [11.61, 2.91, 8.93], [4.45, 11.89, 7.67], [8.21, 10.66, 8.45], [13.28, 7.42, 0.8], [13.49, 14.04, 9.14], [9.09, 4.33, 4.85], [1.37, 9.02, 11.29], [1.82, 1.86, 13.69], [1.84, 5.27, 5.46], [8.61, 2.09, 11.05], [12.61, 5.19, 5.72], [4.38, 4.78, 14.39], [12.34, 3.76, 14.49], [0.92, 11.52, 7.68], [7.53, 12.48, 5.3], [6.55, 2.48, 7.17], [14.08, 8.3, 6.05], [5.31, 4.5, 4.33], [1.0, 5.45, 13.09], [11.07, 11.98, 6.77], [7.55, 6.37, 2.0], [2.64, 0.42, 8.36], [10.84, 8.27, 3.93], [10.56, 7.97, 7.4], [7.36, 1.07, 3.64], [2.72, 1.21, 4.61], [5.28, 1.56, 12.43]], "Si": [[7.33, 5.59, 4.11], [1.83, 4.45, 9.15], [8.09, 2.33, 5.42], [8.86, 4.56, 13.86], [3.22, 0.32, 0.19], [11.96, 13.76, 10.87], [11.89, 11.74, 12.11], [7.43, 4.06, 10.65], [1.98, 1.82, 6.68], [14.02, 5.34, 0.21], [2.56, 13.06, 7.17], [10.92, 4.33, 12.7], [2.85, 3.95, 7.06], [5.51, 2.78, 14.35], [2.84, 10.25, 7.68], [2.21, 4.0, 14.42], [14.57, 6.09, 6.53], [12.0, 7.4, 5.71], [10.25, 11.61, 8.89], [9.02, 11.1, 6.32], [8.89, 14.19, 4.52], [3.12, 10.41, 11.96], [10.85, 2.61, 11.09], [2.1, 13.59, 4.95], [13.62, 1.76, 8.86], [9.39, 8.87, 5.63], [5.23, 4.31, 6.64]], "Te": [[1.92, 8.5, 1.94], [11.87, 10.16, 10.12], [3.71, 5.26, 10.7], [14.18, 13.32, 4.63], [5.11, 9.28, 10.8], [10.45, 12.72, 3.2], [0.94, 4.41, 2.0], [13.23, 11.04, 1.41], [0.74, 2.63, 10.51], [3.06, 8.68, 5.74]]}}, "density": {"method": "The volume that VASP's r²SCAN+rVV10 gave after the learned potential's quench.", "known_error": "It was about 4% under the measured density in 32 chalcogenide glasses and films.", "g_per_cm3": 4.4}, "thermal_conductivity": {"method": "Calculated by the harmonic theory of Allen and Feldman, in r²SCAN+rVV10 without spin, by our plane-wave PAW DFT code. That relaxed the cell's atoms again at its volume, to 0.003 eV/Å, and found its force constants by perturbation theory, at 300 eV and Γ. They were interpolated to 4×4×4 wavevectors. The long-ranged forces of the Born charges are left out in this cell, where the filled and empty levels at that k-point, which may be a defect's, lie within 0.5 eV, and the levels there are smeared by 0.05 eV. A mode's diffusivity sums its couplings to the others by the heat flux, and we gave that sum's delta function a Gaussian's standard deviation of 0.43 meV, which is four spacings of the lower half of the modes. The modes have Bose–Einstein statistics, and the structure is frozen at every temperature. Anharmonicity, the long free paths of sound waves, any electrons' heat and a film's interfaces are left out.", "known_error": "It usually reads low, and it failed its check on changes. For about 35 chalcogenide glasses and films at room temperature, it gave a median of about 0.75 of the measured value, and 0.6 to 1.15 for eight in ten. Most bulk selenides read about 0.7, as did Ge₂Sb₂Te₅, the best-measured film, while one laboratory's films and two Te-rich glasses mostly read high. It followed the changes among bulk Ge–Ga–Se glasses, but among like tellurides it did worse than assuming none. Other temperatures are unchecked, and many such glasses soften or crystallise below 600 K.", "at_300_k_w_per_m_k": 0.141, "along_x_y_and_z_at_300_k_w_per_m_k": [0.153, 0.144, 0.125], "by_temperature_w_per_m_k": {"100 K": 0.126, "150 K": 0.134, "200 K": 0.137, "250 K": 0.139, "300 K": 0.141, "400 K": 0.142, "500 K": 0.143, "600 K": 0.143}}, "run_times": ["r²SCAN+rVV10 relaxation, perturbation theory and Allen–Feldman sums in our DFT code (100 atoms): 848 s on 16 vCPUs (AMD EPYC)."]}